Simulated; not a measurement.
{"formula": "CdI", "space_group": "P-3m1", "property": "orbital make-up of the electronic states", "method": {"name": "r²SCAN+rVV10, with Löwdin's projections of the states", "program": "our DFT code", "known_error": "In our tests on 61 crystals, our DFT code and VASP agreed within 0.05 eV on a centre and 1 point on a share nine times in ten, but another choice of orbitals often changes a share by 10 to 60% of itself, and typically moves a centre by 0.1 eV, or by 0.3 for an early metal's d and 0.7 for a metal's p."}, "notes": ["Our DFT code projects the states on free atoms' orbitals, made orthogonal by Löwdin's method, and our own script averages over energy, so counts and shares are approximate.", "A shell's centre is the mean energy of the middle 80% of its filled states, over all its element's atoms, and its marks are the means around their 10% and 90% points. Its count includes its share of the bonds, so a formally empty shell has one too.", "In our tests against measurement (in arXiv:1505.05245 and arXiv:2007.11150), r²SCAN put the d states of Zn and Cd 1.6 to 3.2 eV too high.", "Energies are from the valence-band top, and states are counted down to −17 eV. A shell may have gaps between its marks, so its centre is a mean and needn't be a level. Weight in a distant band can pull a mark far out, and the centre too.", "The shares of the highest filled and the lowest empty state are means over any states that are degenerate with them. Those within 0.3 eV can differ, since a flatter band nearby can outweigh that state.", "These states are calculated without spin–orbit coupling, which would split I 5p.", "The remaining notes are on the crystal's structure and ground state.", "The gap of a halide in r²SCAN+rVV10 is typically 25 to 35% too narrow, by our tests.", "With spin–orbit coupling a gap in r²SCAN+rVV10 is usually too narrow, so it needn't be nearer the real one than the gap without."], "caution": "Some of these results are doubtful; see the notes after them.", "values": {"filled_shells": {"Cd 4d": {"electrons_per_atom": 10.0, "centre_eV": -7.97, "lower_mark_eV": -8.5, "upper_mark_eV": -7.6}, "I 5p": {"electrons_per_atom": 5.6, "centre_eV": -2.34, "lower_mark_eV": -4.1, "upper_mark_eV": -0.9}}, "shares_within_0.3_eV_of_the_valence_band_top_percent": {"I 5p": 55, "Cd 4d": 1, "the rest": 44}, "shares_within_0.3_eV_of_the_conduction_band_bottom_percent": {"I 5p": 16, "the rest": 84}, "shares_of_the_highest_filled_state_percent": {"I 5p": 63, "Cd 4d": 1, "the rest": 36}, "shares_of_the_lowest_empty_state_percent": {"I 5p": 15, "the rest": 85}}, "structure": {"cell": {"a": 4.26, "c": 9.432}, "sites": [["Cd", "2c", 0, 0, 0.1408], ["I", "2d", "1/3", "2/3", 0.3162]], "relaxed_in": "r²SCAN+rVV10", "starting_structure": "a calculated one from the Alexandria database"}, "ground_state": {"method": "r²SCAN+rVV10", "program": "our DFT code", "energy_above_hull_meV_per_atom": 57, "magnetic_order": "none"}, "notes_on_the_results": {"notes": ["The rest of the states lies in shells that aren't named, such as most elements' outer s, or in no orbital, as between the atoms. At the valence-band top and conduction-band bottom it is so large that the named shells are a poor description. Most metals' empty p shells aren't projected on, so their neighbours' counts and shares take in part of that weight.", "The remaining notes are on the crystal's structure and ground state.", "The crystal's relaxation began in space group C2/m with 4 atoms in the primitive cell, and ended within 0.03 Å of the higher symmetry of space group P-3m1."]}, "run_times": {"this_property": ["Our DFT code, r²SCAN+rVV10 single point with density of states (4 atoms, 147 k-points, 1,350-point k-mesh for the density of states): 11 s on 16 vCPUs (Intel Xeon)."]}}